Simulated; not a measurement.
{"formula": "Ni4GeVO8", "space_group": "I-4m2", "property": "band gap", "method": {"name": "HSE06, without phonons or spin–orbit coupling", "program": "dft", "known_error": "In our tests on 44 magnetic insulators of 3d metals, HSE06 missed the measured gap, mostly an edge of absorption, by 0.7 eV on average, and was usually too wide."}, "notes": ["Whether the gap is direct is judged in the zone of the magnetic cell, which is twice as large as the crystal's primitive cell and folds its bands.", "Excitations within a partly filled d shell can absorb light far below this gap.", "The remaining notes are on the crystal's structure and ground state.", "r²SCAN+U can choose the wrong magnetic order, or give one to a crystal that really has none.", "With a U, an order of the d orbitals can distort a crystal far more than it really does."], "caution": "The crystal's structure or ground state is in some doubt; see the notes after the results.", "values": {"band_gap_eV": 2.68, "gap_type": "indirect", "least_direct_gap_eV": 2.76, "sizes_of_the_largest_moments_within_atomic_spheres_μB": {"Ni": 1.7, "V": 0.74, "O": 0.1}}, "structure": {"cell": {"a": 5.819, "c": 8.326}, "sites": [["Ni", "8i", 0.249, 0, 0.3756], ["Ge", "2a", 0, 0, 0], ["V", "2c", 0, 0.5, 0.25], ["O", "8i", 0.2482, 0, 0.1257], ["O", "8i", 0.2491, 0, 0.6223]], "relaxed_in": "r²SCAN+U (U = 2.4 eV on Ni and 1 eV on V)", "starting_structure": "a guess, made by putting other elements into another crystal's structure, and relaxing or resizing it with learned potentials"}, "ground_state": {"method": "r²SCAN+U", "program": "dft", "energy_above_hull_meV_per_atom": 8, "band_gap_eV": 1.09, "magnetic_order": "antiferromagnetic", "kind_of_order_is_decided_in_this_method": false}, "notes_on_the_results": {"notes": ["The remaining notes are on the crystal's structure and ground state.", "The crystal's structure is within 0.1 Å of space group F-43m.", "The crystal's relaxation began in space group F-43m with 14 atoms in the primitive cell, and didn't keep that symmetry.", "The magnetic order is undecided, since the states that were compared may fill their orbitals differently."]}, "run_times": {"this_property": ["HSE06 single point with band energies (28 atoms, 32 k-points, bands at 1 k-point, spin-polarised): 75 s on 16 vCPUs (AMD EPYC)."]}}